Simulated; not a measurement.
{"formula": "BaCaAuSb", "space_group": "F-43m", "property": "band gap under pressure", "method": {"name": "r²SCAN+rVV10, from cells of slightly less and more volume with the shape and atoms relaxed, at 0 K", "program": "dft", "known_error": "In our tests of r²SCAN on nine mostly stiff crystals without moments, the gap's dE/d ln V was on average 1.0 eV from the measured one and its dE/dP 7 meV per GPa, though a soft crystal's error per GPa can be many times that."}, "notes": ["The slopes leave out spin–orbit coupling, which can change them.", "The remaining notes are on the crystal's structure and ground state.", "Without spin–orbit coupling, a narrow gap in r²SCAN+rVV10 of a compound of Sb, Te, Hg or Tl can be too wide as well as too narrow."], "structure": {"cell": {"a": 7.86}, "sites": [["Ba", "4a", 0, 0, 0], ["Ca", "4b", 0.5, 0.5, 0.5], ["Au", "4c", 0.25, 0.25, 0.25], ["Sb", "4d", 0.75, 0.75, 0.75]], "relaxed_in": "r²SCAN+rVV10", "starting_structure": "a calculated one from the Alexandria database"}, "values": {"gap_slope_with_pressure_meV_per_GPa": -25.4, "gap_slope_with_log_volume_eV": 1.08, "least_direct_gap_slope_with_log_volume_eV": 1.32, "hydrostatic_bulk_modulus_GPa": 42.5}, "ground_state": {"method": "r²SCAN+rVV10", "program": "dft", "energy_above_hull_meV_per_atom": 87, "band_gap_eV": 0.74, "band_gap_with_spin_orbit_eV": 0.69, "magnetic_order": "none"}, "notes_on_the_results": {"notes": ["With 2% less and more volume (steps of 0.02 in ln V), and the shape and atoms relaxed, the pressure changes by +0.89 and −0.81 GPa, which is a bulk modulus of 42.5 GPa.", "The r²SCAN+rVV10 gap changes by −22 meV when squeezed and by +21 meV when stretched, so dE/d ln V is 1.08 eV and dE/dP is −25.4 meV per GPa.", "The least direct gap changes by −27 meV when squeezed and by +26 meV when stretched, so its dE/d ln V is 1.32 eV and its dE/dP is −31.0 meV per GPa."]}, "run_times": {"this_property": ["r²SCAN+rVV10 relaxation in a fixed cell, 3 runs (4 atoms, 7×7×7 k-mesh, 1 step): 6 to 7 s each on 4 vCPUs (AMD EPYC), summing to 19 s.", "r²SCAN+rVV10 single point with band energies, 3 runs (4 atoms, 6×6×6 k-mesh, bands at 23 k-points): 6 to 7 s each on 4 vCPUs (AMD EPYC), summing to 20 s.", "Together these used 2.6 vCPU-minutes."]}}